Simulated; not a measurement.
{"formula": "CaCuP2O7", "space_group": "P-1", "property": "magnetic ground state among collinear orders", "method": {"name": "r²SCAN", "program": "dft", "known_error": "On insulators without a U in our tests, it told rightly whether a magnet has a net moment or is an antiferromagnet in 124 of 135, missed measured ordered moments by 0.4 μB on average, and gave an order to 9 of 22 that really have none. Its competing phases and elements may have used any of our builds. Put on one zero, their energies agreed within 0.13 meV per atom in nine of ten, but about one magnetic run in fifty ended in another state."}, "notes": ["The moments are spins alone, and a site's is that within a sphere whose radius is about 0.4 of its atom's shortest bond.", "A label such as O1 counts that element's sites, in the structure's order."], "caution": "Some of these results are doubtful; see the notes after them.", "values": {"magnetic_order": "antiferromagnetic", "kind_of_order_is_decided_in_this_method": true, "net_moment_μB_per_formula_unit": 0.0, "site_moments_μB": {"Cu": [0.72, -0.72], "O1": [0.05, -0.05], "O3": [0.04, -0.04], "O4": [0.04, -0.04], "O7": [0.05, -0.05]}, "list_of_orders": [{"order": "the ground state's order (spins opposed in none of the Cu–Cu pairs at 3.63 Å, none at 4.81 Å, all at 5.07 Å and none at 5.30 Å)", "energy_meV_per_magnetic_atom": -7.3}, {"order": "spins opposed in all of the Cu–Cu pairs at 3.63 Å, none at 4.81 Å, all at 5.07 Å and none at 5.30 Å", "energy_meV_per_magnetic_atom": -7.3}, {"order": "spins opposed in none of the Cu–Cu pairs at 3.63 Å, none at 4.81 Å, all at 5.07 Å and all at 5.30 Å", "energy_meV_per_magnetic_atom": -6.9}, {"order": "spins opposed in all of the Cu–Cu pairs at 3.63 Å, none at 4.81 Å, all at 5.07 Å and all at 5.30 Å", "energy_meV_per_magnetic_atom": -6.9}, {"order": "parallel spins", "energy_meV_per_magnetic_atom": 0}]}, "structure": {"cell": {"a": 6.153, "b": 6.378, "c": 7.056, "alpha": 82.04, "beta": 89.17, "gamma": 68.27}, "sites": [["Ca", "2i", 0.2166, 0.2669, 0.3745], ["Cu", "2i", 0.23, 0.8872, 0.8362], ["P", "2i", 0.2569, 0.7781, 0.3723], ["P", "2i", 0.3386, 0.3486, 0.8809], ["O", "2i", 0.0983, -0.0096, 0.2398], ["O", "2i", 0.1384, 0.623, 0.4605], ["O", "2i", 0.1657, 0.5934, 0.8718], ["O", "2i", 0.2475, 0.1963, 0.787], ["O", "2i", 0.3778, 0.8597, 0.5157], ["O", "2i", 0.4468, 0.626, 0.2414], ["O", "2i", 0.441, 0.2459, 0.0848]], "relaxed_in": "r²SCAN", "starting_structure": "a calculated one from the Materials Project"}, "ground_state": {"method": "r²SCAN", "program": "dft", "energy_above_hull_meV_per_atom": 12}, "notes_on_the_results": {"notes": ["By their coarse meshes of k-points, the list's energies can be several meV off.", "The crystal lies 12 meV per atom above another structure of this formula, a measured one (COD 1001428) in space group P2_1/c.", "Spins are parallel out to 4.81 Å, and opposed in all of the Cu–Cu pairs at 5.07 Å and in none at 5.30 Å. The spins form (010) layers 1.3 to 4.5 Å apart, two up and two down.", "This is the lowest state found from 17 collinear starts. The list's distances and energies, per Cu, are from rougher runs with fewer k-points, on the structure relaxed from parallel spins. With the full k-points, and relaxed only where that promised a gain, this state lies 7.3 meV per Cu below parallel spins. Relaxing this order promised next to no gain, so its structure is the one to which the parallel start relaxed. The list leaves out further states, from −3.4 up.", "Without a U, the gap in r²SCAN of a compound with moments on an open d shell can be several times too narrow."]}}